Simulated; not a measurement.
{"formula": "Y3Pd4P4", "space_group": "Immm", "property": "orbital make-up of the electronic states", "method": {"name": "r²SCAN, with Löwdin's projections of the states", "program": "our DFT code", "known_error": "In our tests on 61 crystals, our DFT code and VASP agreed within 0.05 eV on a centre and 1 point on a share nine times in ten, but another choice of orbitals often changes a share by 10 to 60% of itself, and typically moves a centre by 0.1 eV, or by 0.3 for an early metal's d and 0.7 for a metal's p."}, "notes": ["Our DFT code projects the states on free atoms' orbitals, made orthogonal by Löwdin's method, and our own script averages over energy, so counts and shares are approximate.", "A shell's centre is the mean energy of the middle 80% of its filled states, over all its element's atoms, and its marks are the means around their 10% and 90% points. Its count includes its share of the bonds, so a formally empty shell has one too.", "Energies are from the Fermi level, and states are counted down to −12 eV, or −17 for Y 4d and P 3p. A shell may have gaps between its marks, so its centre is a mean and needn't be a level. Weight in a distant band can pull a mark far out, and the centre too.", "Densities of states are of both spins, and are converged to about 5%, except beside narrow peaks and in dips. Those at the Fermi level are averaged over about 0.1 eV, so beside a steep edge they take in its tail.", "The rest of the states lies in shells that aren't named, such as most elements' outer s, or in no orbital, as between the atoms. Most metals' empty p shells aren't projected on, so their neighbours' counts and shares take in part of that weight.", "The d shell of Y is wide enough to take in part of the neighbours' states, so its weight in the filled states and at the Fermi level can be too high."], "values": {"filled_shells": {"Y 4d": {"electrons_per_atom": 2.1, "centre_eV": -3.27, "lower_mark_eV": null, "upper_mark_eV": -0.6}, "Pd 4d": {"electrons_per_atom": 9.3, "centre_eV": -3.65, "lower_mark_eV": -5.7, "upper_mark_eV": -1.6}, "P 3p": {"electrons_per_atom": 3.8, "centre_eV": -3.91, "lower_mark_eV": -6.1, "upper_mark_eV": -0.8}}, "states_at_the_fermi_level_per_eV_per_atom": 0.39, "mean_states_per_eV_per_atom_in_ranges_from_the_fermi_level": {"−1.5 to 0 eV": 0.48, "−0.3 to 0 eV": 0.43, "0 to 0.3 eV": 0.34, "0 to 1.5 eV": 0.24}, "shares_at_the_fermi_level_percent": {"P 3p": 39, "Pd 4d": 31, "Y 4d": 21, "the rest": 8}, "states_at_the_fermi_level_per_eV_per_atom_of_its_element": {"Y 4d": 0.31, "Pd 4d": 0.34, "P 3p": 0.42}}, "structure": {"cell": {"a": 3.979, "b": 7.109, "c": 13.507}, "sites": [["Y", "2a", 0, 0, 0], ["Y", "4j", 0.5, 0, 0.3773], ["Pd", "8l", 0, 0.3023, 0.3266], ["P", "4h", 0, 0.2079, 0.5], ["P", "4i", 0, 0, 0.2193]], "relaxed_in": "r²SCAN", "starting_structure": "a calculated one from the Alexandria database"}, "ground_state": {"method": "r²SCAN", "program": "our DFT code", "energy_above_hull_meV_per_atom": 67, "magnetic_order": "none"}, "notes_on_the_results": {"notes": ["Part of Y 4d lies far down, among the s bands, which pull its lower mark down to −9.1 eV, so that isn't given as a value.", "Within 1.5 eV of the Fermi level the density of states, per eV and atom and averaged over about 0.1 eV, is highest (0.64) at the lower end of that range. Within 1.5 eV of the Fermi level it is lowest (0.16) at +0.75 eV."]}, "run_times": {"this_property": ["Our DFT code, r²SCAN single point with density of states (11 atoms, 9×9×9 k-mesh, 17×17×17 k-mesh for the density of states): 52 s on 16 vCPUs (AMD EPYC)."]}}